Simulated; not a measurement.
{"formula": "K2TiCl4F", "space_group": "P4/mmm", "property": "altermagnetism and spin splitting", "method": {"name": "r²SCAN+U+rVV10 (U = 1.4 eV on Ti)", "program": "dft", "known_error": "Its classing of a given order agreed with a second analysis for all 137 antiferromagnets in our tests, so it is as sure as the calculated order and structure."}, "notes": ["The remaining notes are on the crystal's structure and ground state.", "In our tests on five chlorides and bromides, the gap in r²SCAN with a U was up to 1.5 eV too narrow. We have tested no fluoride, whose gap may be several eV too narrow.", "r²SCAN+U+rVV10 can choose the wrong magnetic order, or give one to a crystal that really has none.", "A U can give moments to a compound with one d electron that really has none, as it does the metal SrVO₃, and VO₂, whose ions really pair."], "values": {"is_altermagnet": false, "largest_spin_moment_within_a_sphere_μB": 0.69}, "structure": {"cell": {"a": 7.214, "c": 3.939}, "sites": [["K", "2e", 0, 0.5, 0.5], ["Ti", "1a", 0, 0, 0], ["Cl", "4j", 0.2382, 0.2382, 0], ["F", "1b", 0, 0, 0.5]], "relaxed_in": "r²SCAN+U+rVV10 (U = 1.4 eV on Ti)", "starting_structure": "a calculated one, made by putting other elements into a structure from the Materials Project or the Crystallography Open Database and relaxing it with the learned potential PET-OMat"}, "ground_state": {"method": "r²SCAN+U+rVV10", "program": "dft", "energy_above_hull_meV_per_atom": 0, "magnetic_order": "antiferromagnetic"}, "notes_on_the_results": {"notes": ["In the calculated order, spins are opposed in all of the Ti–Ti pairs at 3.94 Å. The real crystal's pattern can be another.", "It isn't an altermagnet, since a translation takes one spin's atoms to the other's, which makes the two spins' bands the same at every k-point. None of the orders that were searched is one."]}}